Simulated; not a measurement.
{"formula": "Cs2NbF6", "space_group": "C2/m", "property": "magnetic ground state among collinear orders", "method": {"name": "r²SCAN", "program": "dft", "known_error": "On insulators without a U in our tests, it told rightly whether a magnet has a net moment or is an antiferromagnet in 124 of 135, missed measured ordered moments by 0.4 μB on average, and gave an order to 9 of 22 that really have none."}, "notes": ["The moments are spins alone, and a site's is that within a sphere whose radius is about 0.4 of its atom's shortest bond. That holds only a third to three quarters of a 4d or 5d ion's spin."], "caution": "Some of these results are doubtful; see the notes after them.", "structure": {"cell": {"a": 10.759, "b": 6.441, "c": 4.997, "beta": 90.63}, "sites": [["Cs", "4i", 0.3353, 0, 0.2988], ["Nb", "2a", 0, 0, 0], ["F", "4i", 0.1422, 0, 0.7625], ["F", "8j", 0.0778, 0.2312, 0.214]], "relaxed_in": "r²SCAN", "starting_structure": "a calculated one from the Materials Project"}, "values": {"magnetic_order": "ferromagnetic", "kind_of_order_is_decided_in_this_method": false, "net_moment_μB_per_formula_unit": 1.0, "magnetisation_T": 0.067, "site_moments_μB": {"Nb": 0.47}, "list_of_orders_from_another_structure_or_filling": [{"order": "spins opposed in none of the Nb–Nb pairs at 5.00 Å and half at 6.27 Å", "energy_meV_per_magnetic_atom": -0.2}, {"order": "parallel spins", "energy_meV_per_magnetic_atom": 0}, {"order": "spins opposed in none of the Nb–Nb pairs at 5.00 Å and all at 6.27 Å", "energy_meV_per_magnetic_atom": 0.0}, {"order": "spins opposed in all of the Nb–Nb pairs at 5.00 Å and none at 6.27 Å", "energy_meV_per_magnetic_atom": 0.0}]}, "ground_state": {"method": "r²SCAN", "program": "dft", "energy_above_hull_meV_per_atom": 0}, "notes_on_the_results": {"notes": ["By their coarse meshes of k-points, the list's energies can be several meV off.", "The runs in the list of orders had another structure, spin state or filling of the orbitals than the ground state, so their energies don't measure the coupling of its spins.", "The lowest orders that were compared lie within 1 meV per magnetic atom of each other, so in this method the crystal would order only below about 10 K, if at all, unless other pairs of spins couple more strongly.", "The crystal's relaxation began in space group P-3m1 with 9 atoms in the primitive cell, and didn't keep that symmetry.", "The magnetic order is undecided, since the lowest states are too close to rank with confidence. One of them has opposed spins and no net moment, and the values are for another.", "No state is clearly lower than this one, of those found from 13 collinear starts. The list's distances and energies, per Nb, are from rougher runs with fewer k-points, on one structure close to the final one. With the two compared states relaxed and with the full k-points, the best other state lies 0.1 meV per Nb lower. That is so slight that parallel spins are shown by convention. In the rougher runs, an opposed order at +0.1 meV per Nb has a gap in r²SCAN that is 0.05 eV wider than parallel spins'. The list leaves out further states, from +0.1 up.", "The starting structure's symmetry leaves electrons in a partly filled degenerate level, so strains that split it were tried too, and led to this state.", "Parallel spins gain 198 meV per Nb on leaving the crystal's symmetry, under which the electrons share a degenerate level's orbitals equally. That comes from filling some of those orbitals rather than others, together with the distortion, and mostly from the filling if the atoms hardly move.", "Without a U, the gap in r²SCAN of a compound with moments on an open d shell can be several times too narrow."]}}